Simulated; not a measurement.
{"material": "amorphous Al₈₀B₂₀ oxide", "family": "silicate glasses and oxynitrides", "design": {"base": "Al", "second": "B", "second_percent": 20, "third": null, "third_percent": 0, "fourth": null, "fourth_percent": 0, "nitrogen": 0}, "nominal_atomic_percent": {"Al": 32.0, "B": 8.0, "O": 60.0}, "method": "One cell of this glass, which learned potentials quenched from the melt and DFT then relaxed. One cell's values scatter about the glass's. Springs kept the hot anions from pairing. So fast a quench leaves more disorder than a real glass has, and the composition may really crystallise or unmix. VASP then calculated the cells in r²SCAN+rVV10 at one k-point, without spin. A cell counts as relaxed if no force is over 0.15 eV/Å. A learned potential proposes how the ions follow a strain or a field, and directions in which it slides are pinned. That can leave one cell's modulus a fifth too high. The moduli are Voigt's averages, an upper bound. Neighbours are counted within 1.32 times the cation's usual distance to its three nearest anions, and their means are over the cations. The mean bond length averages each kind of bond's median. The formation energy is from the elements' crystals and molecules, whose runs had their own cutoff and k-meshes, with no correction. The electrons' responses are plain r²SCAN's. The spectrum is of independent electrons on a finer mesh, with the empty bands raised by HSE06's shift. Tauc's line is fitted where α is 30,000 to 200,000 per cm, and no gap is given where it ends well below the cells' lowest transitions. The index is at 633 nm, from ε∞ in a finite field, with that spectrum's dispersion.", "check_against_measurements": {"summary": "Against measurements on dense films and bulk glasses of oxides and oxynitrides, this method's mean error, and its root-mean-square error in a change, were: density 1% low and 5% (45 cases); Young's modulus 18% low and 21% (29 cases); index 1% high and 3% (34 cases); dielectric constant κ 3% low and 37% (76 cases); Tauc gap 13% low and 23% (31 cases, and 1 with no value). Over amorphous materials of all sorts, they were 1% high and 2% for 50 bond lengths, and 1% high and 13% for 53 coordination numbers. No formation energy or thermal conductivity was compared.", "properties": {"density": {"bar": "met", "least_change_taken_as_resolved": "12%"}, "Young's modulus": {"bar": "missed, with an error in a change of 21% (23% among films), against a bar of 11% and 64% for predicting no change", "least_change_taken_as_resolved": "26%"}, "refractive index": {"bar": "missed, with an error in a change of 4.1% among films, against a bar of 3.5% and 19% for predicting no change", "least_change_taken_as_resolved": "7%"}, "dielectric constant κ": {"bar": "missed, with an error in a change of 37% (45% among films), against a bar of 15% and 90% for predicting no change", "least_change_taken_as_resolved": "45%"}, "Tauc gap": {"bar": "missed, with an error in a change of 23%, against a bar of 9% and 39% for predicting no change", "least_change_taken_as_resolved": "26%"}, "mean bond length": {"bar": "missed, with an error in a change of 2.7% among films, against a bar of 2% and 22% for predicting no change", "least_change_taken_as_resolved": "4%"}, "mean coordination number": {"bar": "missed, with an error in a change of 13% (15% among films), against a bar of 10% and 69% for predicting no change", "least_change_taken_as_resolved": "17%"}}}, "atoms_in_the_cell": {"Al": 32, "B": 8, "O": 60}, "density_g_per_cm3": 2.941, "youngs_modulus_gpa": 138.119, "mean_coordination": 4.275, "mean_bond_length_angstrom": 1.744, "formation_energy_ev_per_atom": -3.068, "static_dielectric_constant": 7.835, "refractive_index": 1.642, "tauc_gap_ev": 5.851, "bulk_modulus_gpa": 106.243, "shear_modulus_gpa": 53.813, "electronic_dielectric_constant": 2.66, "hse06_gap_between_levels_at_gamma_ev": 5.538, "failures": [], "structure_from_the_learned_potential": {"cubic_cell_side_angstrom": 10.253, "positions_angstrom": {"Al": [[0.559, 9.852, 7.277], [5.244, 2.567, 7.981], [5.061, 0.245, 9.124], [5.336, 9.595, 6.724], [2.514, 1.265, 3.886], [1.237, 8.931, 0.041], [9.811, 7.26, 8.984], [3.377, 7.564, 1.17], [8.019, 1.096, 5.901], [4.303, 8.991, 4.072], [6.365, 2.356, 0.808], [7.124, 8.689, 4.823], [7.818, 6.258, 6.737], [1.468, 2.32, 6.06], [9.214, 8.324, 2.566], [0.318, 6.034, 1.483], [5.219, 5.262, 3.123], [2.458, 7.608, 5.628], [5.929, 5.073, 0.171], [2.115, 1.472, 9.21], [0.755, 4.269, 8.835], [1.989, 4.839, 3.695], [2.403, 6.566, 8.505], [8.658, 2.514, 2.902], [6.763, 7.908, 9.072], [0.032, 9.634, 4.793], [9.558, 1.118, 0.584], [0.518, 4.941, 5.861], [1.253, 2.976, 1.507], [5.993, 7.599, 1.871], [3.853, 0.095, 1.471], [4.326, 2.847, 2.534]], "B": [[8.693, 4.336, 9.833], [8.569, 2.37, 8.345], [4.482, 2.673, 5.212], [8.037, 9.207, 0.768], [3.645, 4.044, 8.999], [8.15, 5.526, 2.755], [5.826, 4.634, 5.998], [1.832, 8.184, 2.807]], "O": [[8.424, 1.811, 4.419], [5.641, 5.208, 4.82], [1.049, 3.734, 7.145], [5.861, 8.376, 3.599], [5.002, 1.493, 1.559], [9.41, 0.057, 6.317], [1.283, 2.937, 9.985], [3.734, 0.179, 3.314], [1.643, 6.046, 4.966], [4.87, 0.894, 7.451], [0.676, 6.056, 8.372], [7.431, 4.178, 0.008], [9.109, 3.722, 8.648], [5.066, 3.38, 6.316], [3.116, 6.852, 7.034], [6.858, 6.017, 2.617], [7.514, 9.328, 9.815], [10.245, 7.552, 0.476], [7.766, 2.207, 7.269], [4.063, 8.947, 5.77], [7.605, 8.301, 1.689], [6.965, 7.649, 6.163], [1.095, 3.611, 4.715], [5.481, 3.939, 1.558], [3.488, 0.427, 9.926], [4.78, 8.828, 1.177], [6.62, 4.995, 7.003], [2.668, 4.94, 9.246], [8.17, 6.989, 8.419], [0.969, 0.456, 10.238], [8.973, 1.454, 9.208], [2.613, 2.192, 2.346], [1.504, 1.096, 7.527], [3.631, 4.399, 3.273], [5.984, 1.782, 9.435], [2.316, 9.09, 1.628], [9.225, 6.46, 2.626], [1.068, 0.914, 4.75], [1.829, 6.888, 2.125], [5.152, 2.52, 4.083], [3.198, 2.16, 5.344], [3.445, 2.762, 8.568], [6.132, 6.787, 0.022], [0.41, 8.771, 8.625], [7.853, 1.815, 1.452], [5.496, 8.913, 8.368], [2.836, 8.06, 3.842], [1.119, 8.759, 5.966], [9.736, 5.009, 0.151], [8.688, 8.98, 4.127], [4.99, 4.333, 9.083], [2.605, 7.695, 9.829], [1.13, 4.579, 2.135], [6.65, 10.192, 5.681], [8.414, 4.241, 2.901], [10.164, 2.044, 2.01], [0.595, 8.698, 3.248], [4.536, 6.483, 1.984], [9.183, 9.771, 1.275], [9.246, 5.661, 6.035]]}}, "structure_relaxed_by_dft": {"cubic_cell_side_angstrom": 10.255, "positions_angstrom": {"Al": [[0.555, 9.847, 7.275], [5.218, 2.603, 7.999], [5.064, 0.27, 9.126], [5.31, 9.645, 6.723], [2.508, 1.259, 3.886], [1.237, 8.944, 0.045], [9.813, 7.266, 8.994], [3.381, 7.569, 1.16], [8.025, 1.086, 5.898], [4.304, 8.988, 4.074], [6.367, 2.359, 0.81], [7.126, 8.68, 4.835], [7.843, 6.239, 6.747], [1.471, 2.313, 6.073], [9.213, 8.319, 2.56], [0.324, 6.032, 1.485], [5.217, 5.268, 3.123], [2.456, 7.604, 5.627], [5.927, 5.09, 0.175], [2.108, 1.473, 9.218], [0.751, 4.28, 8.847], [1.993, 4.832, 3.698], [2.4, 6.576, 8.504], [8.665, 2.51, 2.903], [6.763, 7.918, 9.041], [0.027, 9.628, 4.787], [9.558, 1.118, 0.589], [0.534, 4.929, 5.868], [1.258, 2.977, 1.508], [5.995, 7.604, 1.866], [3.852, 0.094, 1.471], [4.332, 2.842, 2.53]], "B": [[8.699, 4.351, 9.839], [8.586, 2.374, 8.345], [4.478, 2.663, 5.222], [8.04, 9.209, 0.758], [3.628, 4.057, 9.022], [8.15, 5.52, 2.757], [5.831, 4.638, 5.997], [1.832, 8.182, 2.808]], "O": [[8.437, 1.778, 4.407], [5.641, 5.214, 4.816], [1.061, 3.732, 7.158], [5.861, 8.365, 3.608], [5.006, 1.487, 1.555], [9.405, 0.036, 6.32], [1.283, 2.943, 9.991], [3.728, 0.17, 3.312], [1.65, 6.039, 4.968], [4.852, 0.928, 7.456], [0.674, 6.066, 8.372], [7.435, 4.208, 0.013], [9.117, 3.733, 8.654], [5.065, 3.384, 6.318], [3.118, 6.838, 7.028], [6.855, 6.01, 2.597], [7.526, 9.327, 9.8], [10.25, 7.556, 0.481], [7.803, 2.206, 7.256], [4.058, 8.954, 5.773], [7.605, 8.298, 1.68], [7.006, 7.632, 6.169], [1.1, 3.605, 4.721], [5.482, 3.933, 1.551], [3.488, 0.435, 9.929], [4.784, 8.833, 1.183], [6.625, 4.994, 7.007], [2.651, 4.958, 9.268], [8.179, 6.978, 8.43], [0.968, 0.461, 10.249], [8.984, 1.465, 9.221], [2.616, 2.189, 2.345], [1.501, 1.089, 7.533], [3.634, 4.399, 3.261], [5.989, 1.807, 9.432], [2.321, 9.095, 1.625], [9.226, 6.455, 2.625], [1.068, 0.903, 4.756], [1.838, 6.886, 2.115], [5.139, 2.507, 4.084], [3.192, 2.151, 5.355], [3.428, 2.771, 8.593], [6.124, 6.807, 10.254], [0.407, 8.775, 8.632], [7.857, 1.819, 1.452], [5.501, 8.951, 8.358], [2.838, 8.053, 3.845], [1.115, 8.751, 5.967], [9.759, 5.01, 0.156], [8.683, 8.973, 4.124], [4.979, 4.342, 9.093], [2.606, 7.707, 9.822], [1.129, 4.577, 2.144], [6.648, 10.19, 5.688], [8.409, 4.233, 2.92], [10.169, 2.049, 2.009], [0.591, 8.694, 3.247], [4.539, 6.481, 1.968], [9.186, 9.774, 1.278], [9.259, 5.634, 6.033]]}}, "run_times": ["melt and quench on the learned potential PET-MAD-S 1.6, 4 runs (100 atoms): 6,317 to 7,640 s each on 4 vCPUs (AMD EPYC).", "r²SCAN+rVV10 relaxation in VASP, 6 runs (100 atoms): 160 to 390 s each on 16 vCPUs (AMD EPYC, Intel Xeon).", "r²SCAN response to a field in VASP, 4 runs (100 atoms): 339 to 962 s each on 16 vCPUs (AMD EPYC, Intel Xeon).", "r²SCAN+rVV10 force constants in VASP, 4 runs (100 atoms): 320 to 646 s each on 16 vCPUs (AMD EPYC, Intel Xeon).", "r²SCAN+rVV10 elastic constants in VASP, 6 runs (100 atoms): 412 to 777 s each on 16 vCPUs (AMD EPYC, Intel Xeon).", "HSE06 levels in VASP, 4 runs (100 atoms): 80 to 112 s each on 16 vCPUs (AMD EPYC, Intel Xeon).", "r²SCAN optical spectrum in VASP, 4 runs (100 atoms): 233 to 402 s each on 16 vCPUs (AMD EPYC, Intel Xeon).", "melt and quench on the learned potential PET-MAD-S 1.6 (with VASP's single points, to correct its pressure), 2 runs (100 atoms): 4,988 to 5,080 s each on 4 vCPUs (Intel Xeon)."]}